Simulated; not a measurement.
{"series": "Capture at the (+1/0) level of Cl on a group-IV site, in several hosts", "what_changes": "the host", "about": "These values are gathered from the members' own records, and the series may have further members that aren't given here. A pair of members is compared in the methods that have both. The methods disagree on it if two put it in opposite orders, each by more than any stated margin, and it's otherwise too close to tell if one is within that margin. Signs are counted likewise. A percentage is null where the mean size is within the margin. Agreement between methods doesn't show that they're right.", "quantities": [{"quantity": "the level above the valence band, in eV", "methods_and_checks": ["DFT, in supercells of 120 to 224 sites, with the screened hybrid HSE06, r²SCAN with 1/ε∞ of exact exchange (DD-r²SCAN), the middle-range hybrid HISS and plain r²SCAN. Each has its own band edges and its own curves, along the line between the two charges' minima. A small v is a vacancy. HSE06's levels passed their lab check, missing 55 measured ones, mostly in Si, Ge and GaN, by 0.13 eV on average (10% of the gap), while HISS's and r²SCAN's failed it. HSE06's differences within a host missed by 0.14 eV, nearly their own mean size, its only three in oxides were about 0.4 eV too shallow, and no gate oxide or silicon nitride was checked."], "members": [{"member": "Cl_Si in silicon", "note": "Its own record has further notes.", "DD-r²SCAN": 0.66, "r²SCAN": 0.47}, {"member": "Cl_C in 4H-SiC", "note": "It lies on the hexagonal site of C. Its own record has further notes.", "DD-r²SCAN": 2.59, "HISS": 2.87, "r²SCAN": 2.04}, {"member": "Cl_C in diamond", "note": "Its own record has further notes.", "DD-r²SCAN": 2.75, "HISS": 3.13, "r²SCAN": 2.08}]}, {"quantity": "the mean of the two charges' relaxation energies, in eV", "methods_and_checks": ["DFT, in supercells of 120 to 224 sites, with the screened hybrid HSE06, r²SCAN with 1/ε∞ of exact exchange (DD-r²SCAN), the middle-range hybrid HISS and plain r²SCAN. Each has its own band edges and its own curves, along the line between the two charges' minima. A small v is a vacancy. These missed their lab check: 20 in HSE06, mostly in GaN, were too large by 0.17 eV on average (53% of their mean), as an offset and not a factor, though changes within a host were good to 28%."], "members": [{"member": "Cl_Si in silicon", "note": "Its own record has further notes.", "DD-r²SCAN": 0.16, "HISS": 0.25, "r²SCAN": 0.1}, {"member": "Cl_C in 4H-SiC", "note": "It lies on the hexagonal site of C. Its own record has further notes. r²SCAN's rests on an extended curve.", "DD-r²SCAN": 0.72, "r²SCAN": 0.62}, {"member": "Cl_C in diamond", "note": "Its own record has further notes.", "DD-r²SCAN": 0.8, "HISS": 0.85, "r²SCAN": 0.7}]}, {"quantity": "the classical barrier to capturing an electron, in eV, where the level is in the gap and the curves give one under 2.5", "methods_and_checks": ["DFT, in supercells of 120 to 224 sites, with the screened hybrid HSE06, r²SCAN with 1/ε∞ of exact exchange (DD-r²SCAN), the middle-range hybrid HISS and plain r²SCAN. Each has its own band edges and its own curves, along the line between the two charges' minima. A small v is a vacancy. These missed their lab check: half of 16 in HSE06 were 0.12 to 2.3 eV where the measured activation energy is under 0.09, so a high one doesn't show that the real capture is slow."], "members": [{"member": "Cl_Si in silicon", "note": "Its own record has further notes. HSE06's is not found, as the level stops moving."}, {"member": "Cl_C in 4H-SiC", "note": "It lies on the hexagonal site of C. Its own record has further notes. HSE06's, DD-r²SCAN's, HISS's and r²SCAN's rest on an extended curve.", "DD-r²SCAN": 0.04, "HISS": 0.01, "r²SCAN": 0.0}, {"member": "Cl_C in diamond", "note": "Its own record has further notes. HSE06's, DD-r²SCAN's, HISS's and r²SCAN's rest on an extended curve."}]}, {"quantity": "the classical barrier to capturing a hole, in eV, where the level is in the gap and the curves give one under 2.5"}]}